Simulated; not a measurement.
{"formula": "BN", "space_group": "P6_3/mmc", "property": "a dopant's or impurity's charge states, levels and formation energy", "of": {"defect": "Nb on B's site"}, "series": ["Guests on B's site in BN (P6_3/mmc)", "Nb on B's site in different crystals"], "results": {"r²SCAN+rVV10": {"method": {"name": "r²SCAN+rVV10 supercell at one k-point, searched from several starting structures in PBEsol, corrected for its size, and set against HSE06's band edges, with the energies of the states that are stable or nearly so from a larger supercell of 200 atoms", "program": "VASP 6.6.1 for the supercells and the alignment of the band edges, and our DFT code for the host's permittivities, gap in HSE06 and competing phases, with our own scripts for the search, the relaxations and the size correction", "known_error": "As it's run here, against 33 measured levels of 4d and 5d metals on a site (21 in Si or Ge), this method was 0.18 eV off on average, or 14% of the gap (35% at worst), and mostly too high, where guessing mid-gap is 26% off. Any that it didn't find in the gap (5) count as at its edge. That passed our mark. The tests of the method as it's run here weren't blind: the calculation, and our rules for which values count, were refined after results on those cases had been seen, though nothing was fitted to them. Formation energies were checked only for 8 interstitial 3d metals in Si, and were 0.43 eV (16%) from measured ones on average, and mostly too low.", "formation_energies": "They are VASP's, all lowered by 0.03 eV, which is our DFT code's difference from it on single points at a charge of +1, each with its own elements. That is because VASP's PAW files here are lighter."}, "values": {"host_band_gap_in_HSE06_eV": 5.51, "stable_charges": [2, 1, 0, -1, -2], "transition_levels": [{"charges": "+2/+1", "above_valence_band_eV": 1.54, "below_conduction_band_eV": 3.98}, {"charges": "+1/0", "above_valence_band_eV": 2.8, "below_conduction_band_eV": 2.71}, {"charges": "0/-1", "above_valence_band_eV": 4.48, "below_conduction_band_eV": 1.03}, {"charges": "-1/-2", "above_valence_band_eV": 5.18, "below_conduction_band_eV": 0.33}], "formation_energy_with_fermi_level_at_valence_band_top_eV": {"+2": 1.37, "+1": 2.91, "0": 5.71, "-1": 10.19, "-2": 15.37}, "formation_energy_with_fermi_level_in_mid_gap_eV": 5.67, "growth_for_these_energies": {"favours_the_defect": "most", "chemical_potentials_from_elements_at_0_K_eV": {"Nb": -0.87, "B": -0.86}, "in_equilibrium_with": ["solid NbN from the Materials Project"]}, "unpaired_electrons": {"+2": 0, "+1": 1, "0": 2, "-1": 1, "-2": 0}, "capture_of_a_carrier": {"charge_before": 0, "captures": "hole", "zero_phonon_line_eV": 2.8, "relaxation_energy_eV": 0.41, "mean_phonon_energy_meV": 120, "huang_rhys_factor": 3.4, "classical_barrier_to_nonradiative_capture_eV": 3.48, "emission_peak_if_radiative_eV": 2.39, "emission_width_at_300_K_eV": 0.53}}, "bader_charges": {"method": "Bader's partition of r²SCAN+rVV10's density in our DFT code, on VASP's structures and spins, in units of e. They are usually much smaller than formal charges.", "by_the_cell's_charge": {"+2": {"guest": 2.4, "atom_that_it_replaces": 2.31, "nearest_neighbours": [{"element": "N", "count": 4, "mean_charge": -2.0, "in_the_perfect_crystal": -2.31}]}, "+1": {"guest": 2.1, "atom_that_it_replaces": 2.31, "nearest_neighbours": [{"element": "N", "count": 4, "mean_charge": -2.07, "in_the_perfect_crystal": -2.31}]}, "0": {"guest": 1.84, "atom_that_it_replaces": 2.31, "nearest_neighbours": [{"element": "N", "count": 4, "mean_charge": -2.14, "in_the_perfect_crystal": -2.31}]}, "−1": {"guest": 1.71, "atom_that_it_replaces": 2.31, "nearest_neighbours": [{"element": "B", "count": 1, "mean_charge": 1.91, "in_the_perfect_crystal": 2.31}, {"element": "N", "count": 4, "mean_charge": -2.16, "in_the_perfect_crystal": -2.31}]}, "−2": {"guest": 1.59, "atom_that_it_replaces": 2.31, "nearest_neighbours": [{"element": "B", "count": 3, "mean_charge": 1.92, "in_the_perfect_crystal": 2.31}, {"element": "N", "count": 4, "mean_charge": -2.17, "in_the_perfect_crystal": -2.31}]}}}, "second_code": {"method": "Our DFT code repeated the stable states in r²SCAN+rVV10 as single points on VASP's structures and spins, with its own PAW files and its own energies of the elements. It then searched each for a lower electronic state, with the spin free and the atoms held. The structures, the band edges, any change in a larger supercell and any hydrogen-like estimate are taken from the first calculation, so those aren't checked.", "levels_above_valence_band": {"(+2/+1)": {"VASP_eV": 1.54, "dft_eV": 1.54, "difference_as_percent_of_the_gap": 0.1}, "(+1/0)": {"VASP_eV": 2.8, "dft_eV": 2.79, "difference_as_percent_of_the_gap": -0.1}, "(0/−1)": {"VASP_eV": 4.48, "dft_eV": 4.46, "difference_as_percent_of_the_gap": -0.5}, "(−1/−2)": {"VASP_eV": 5.18, "dft_eV": 5.12, "difference_as_percent_of_the_gap": -1.0}}, "formation_energy_from_the_elements_in_mid_gap": {"VASP_eV": 5.69, "dft_eV": 5.66, "difference_as_percent": -0.6}, "search_by_charge": {"+2": "It found no state more than 0.05 eV lower.", "+1": "It found no state more than 0.05 eV lower.", "0": "It found no state more than 0.05 eV lower.", "−1": "It found no state more than 0.05 eV lower.", "−2": "It found no state more than 0.05 eV lower."}}, "g0w0": {"method": "Our DFT code ran G₀W₀ from r²SCAN, without spin–orbit coupling, on the host's own cell, with a k-mesh of 6×6×2, and on the defect's closed shells, with the supercell's 96 sites and one k-point. A closed shell's quasiparticle gives the level with the atoms held, and our own code corrects that for the cell's size, taking its charge as a point. VASP's energy of the relaxation that follows is added where an electron leaves, and subtracted where one arrives. A level that takes several electrons at once is the mean of its steps. These levels weren't converged in the cell's size or checked against measurements, and a d or f level can depend strongly on the functional from which G₀W₀ starts.", "host's_gap_eV": 6.34, "levels": {"(+2/+1)": {"r²SCAN+rVV10's_level_as_percent_of_HSE06's_gap": 28, "G₀W₀'s_level_above_its_valence_band_eV": 1.72, "as_percent_of_its_gap": 27, "steps": [{"from_charge": 2, "to_charge": 1, "G₀W₀'s_level_with_the_atoms_held_eV": 2.13, "r²SCAN+rVV10's_relaxation_energy_eV": 0.45, "change_in_a_larger_supercell_eV": 0.03}]}, "(−1/−2)": {"r²SCAN+rVV10's_level_as_percent_of_HSE06's_gap": 94, "G₀W₀'s_level_above_its_valence_band_eV": 5.69, "as_percent_of_its_gap": 90, "steps": [{"from_charge": -2, "to_charge": -1, "G₀W₀'s_level_with_the_atoms_held_eV": 5.24, "r²SCAN+rVV10's_relaxation_energy_eV": 0.55, "change_in_a_larger_supercell_eV": -0.09}]}}}}, "HSE06": {"method": {"name": "HSE06 supercell at one k-point, with the atoms relaxed from where r²SCAN+rVV10 left them after a search in PBEsol, and corrected for its size, with r²SCAN+rVV10's changes of energy in a larger supercell of 200 atoms", "program": "Our DFT code, after the semilocal runs in VASP 6.6.1, with our own scripts for the search, the relaxations and the size correction", "known_error": "As it's run here, against 33 measured levels of 4d and 5d metals on a site (21 in Si or Ge), this method was 0.12 eV off on average, or 10% of the gap (32% at worst), and mostly too high, where guessing mid-gap is 26% off. Any that it didn't find in the gap (6) count as at its edge. That passed our mark. The tests of the method as it's run here weren't blind: the calculation, and our rules for which values count, were refined after results on those cases had been seen, though nothing was fitted to them."}, "values": {"host_band_gap_eV": 5.51, "stable_charges": [2, 1, 0, -1, -2], "transition_levels": [{"charges": "+2/+1", "above_valence_band_eV": 1.42, "below_conduction_band_eV": 4.09}, {"charges": "+1/0", "above_valence_band_eV": 2.8, "below_conduction_band_eV": 2.72}, {"charges": "0/-1", "above_valence_band_eV": 4.47, "below_conduction_band_eV": 1.05}, {"charges": "-1/-2", "above_valence_band_eV": 5.12, "below_conduction_band_eV": 0.39}], "capture_of_a_carrier": {"charge_before": 0, "captures": "hole", "zero_phonon_line_eV": 2.8, "relaxation_energy_eV": 0.43, "mean_phonon_energy_meV": 123, "huang_rhys_factor": 3.5, "classical_barrier_to_nonradiative_capture_eV": 3.3, "emission_peak_if_radiative_eV": 2.37, "emission_width_at_300_K_eV": 0.54}}}, "DD-RSH-CAM": {"method": {"name": "DD-RSH-CAM supercell at one k-point, with the atoms relaxed from where r²SCAN+rVV10 left them after a search in PBEsol, and corrected for its size, with r²SCAN+rVV10's changes of energy in a larger supercell of 200 atoms", "program": "Our DFT code, after the semilocal runs in VASP 6.6.1, with our own scripts for the search, the relaxations and the size correction", "known_error": "As it's run here, against 31 measured levels of 4d and 5d metals on a site (21 in Si or Ge), this method was 0.17 eV off on average, or 13% of the gap (32% at worst), and mostly too high, where guessing mid-gap is 25% off. Any that it didn't find in the gap (6) count as at its edge. That passed our mark. It gave no value for 2 more. The tests of the method as it's run here weren't blind: the calculation, and our rules for which values count, were refined after results on those cases had been seen, though nothing was fitted to them."}, "values": {"host_band_gap_eV": 6.73, "stable_charges": [2, 1, 0, -1, -2], "transition_levels": [{"charges": "+2/+1", "above_valence_band_eV": 1.98, "below_conduction_band_eV": 4.75}, {"charges": "+1/0", "above_valence_band_eV": 3.43, "below_conduction_band_eV": 3.3}, {"charges": "0/-1", "above_valence_band_eV": 5.33, "below_conduction_band_eV": 1.4}, {"charges": "-1/-2", "above_valence_band_eV": 5.94, "below_conduction_band_eV": 0.79}], "capture_of_a_carrier": {"charge_before": 0, "captures": "hole", "zero_phonon_line_eV": 3.43, "relaxation_energy_eV": 0.5, "mean_phonon_energy_meV": 122, "huang_rhys_factor": 4.1, "classical_barrier_to_nonradiative_capture_eV": 4.27, "emission_peak_if_radiative_eV": 2.93, "emission_width_at_300_K_eV": 0.59}}}}, "agreement": "The functionals r²SCAN+rVV10, HSE06 and DD-RSH-CAM agree that this defect can turn positive (a donor level) or negative (an acceptor level), and that it is stable at a charge of +2, +1, 0, −1 and −2. A level counts here however deep it is, and needn't dope the crystal. Of the levels that can be compared, (−1/−2) differs most: r²SCAN+rVV10, HSE06 and DD-RSH-CAM put it 94%, 93% and 88% of the way up their gaps, and differ by 6% of the gap. These results aren't independent: the hybrids start from r²SCAN+rVV10's structures and spins, or from each other's, and try no other charge, and r²SCAN+rVV10 takes HSE06's band edges.", "formation_energy_from_the_elements_in_mid_gap": {"about": "The guest comes from its element at 0 K, and any atom that it replaces returns to its own, so no compound limits their chemical potentials. The Fermi level is in the middle of HSE06's gap, and each method has its own lowest charge there. The elements have r²SCAN's structures and magnetic orders in each method, but for weak moments and moves worth under 0.05 eV, and any change that r²SCAN found in a larger supercell is added in each. Unless it's noted otherwise, the r²SCAN and rev-vdW-DF2 values are VASP's, shifted by our DFT code's difference from it on single points in r²SCAN. The HSE06 value comes from the same code and supercells as its levels, with no dispersion forces. The rev-vdW-DF2 value comes from single points in VASP on r²SCAN's structures and spins, at each charge within 0.5 eV of the lowest in r²SCAN. HSE06's and rev-vdW-DF2's formation energies haven't been checked against measurements. HSE06's value rests on elemental Nb, and a hybrid is poorly suited to a metal with partly filled d bands.", "r²SCAN+rVV10": {"program": "VASP, shifted towards our DFT code", "charge": 1, "energy_eV": 5.66}, "HSE06": {"program": "our DFT code", "charge": 1, "energy_eV": 5.76, "by_charge_with_fermi_level_at_valence_band_top_eV": {"+2": 1.58, "+1": 3.0, "0": 5.8, "−1": 10.27, "−2": 15.39}}, "rev-vdW-DF2": {"program": "VASP, shifted towards our DFT code", "charge": 1, "energy_eV": 5.89}, "agreement": {"on_the_sign": "they agree", "spread_eV": 0.23, "spread_as_percent_of_the_mean_size": 4}}, "explaining_quantities": {"about": "These are for the first supercell, and the charges that came out stable, except those whose energy is only an estimate. Each functional relaxes from the last one's structure, and stops once it's predicted to gain under 8 meV more (16 in r²SCAN, after its first step), so distances may be a few hundredths of an Å off its own minimum, or still the last one's. One k-point can split bonds that should be equal, by as much as 6% for a soft centre in a narrow gap, and so a splitting of that size doesn't show a real distortion. A guest's move off its site may be false too. Orbitals are Kohn–Sham ones at the supercell's one k-point, which misses the band edges, and count from that functional's own valence-band top with no correction for the cell's charge, so they aren't transition levels. The nearest atoms needn't all be bonded.", "host_band_edges_on_r²SCAN+rVV10's_structure_with_the_mean_potentials_aligned": {"r²SCAN+rVV10": {"valence_band_top_eV": 0.0, "conduction_band_bottom_eV": 4.76}, "HSE06": {"valence_band_top_eV": -0.55, "conduction_band_bottom_eV": 4.96}}, "host_static_permittivity_in_r²SCAN_principal_values": [3.2, 6.3, 6.3], "r²SCAN+rVV10": {"moments_and_shares": "within VASP's atomic spheres", "nearest_atoms_of_the_replaced_atom_Å": {"N": [1.44, 1.44, 1.44]}, "by_charge": {"+2": {"nearest_atoms_Å": {"N": [1.87, 1.87, 1.87, 2.26]}, "guest_off_its_site_Å": 1.07, "largest_move_of_a_host_atom_Å": 0.18, "the_cell's_moment_μB": 0, "highest_filled_orbital": {"eV": -0.19, "percent_on_the_guest": 1}, "lowest_empty_orbital": {"eV": 2.02, "percent_on_the_guest": 74}}, "+1": {"nearest_atoms_Å": {"N": [1.92, 1.93, 1.94, 2.31]}, "guest_off_its_site_Å": 1.19, "largest_move_of_a_host_atom_Å": 0.28, "the_cell's_moment_μB": 1, "moment_on_the_guest_μB": 0.71, "highest_filled_orbital": {"eV": 2.01, "percent_on_the_guest": 72}, "lowest_empty_orbital": {"eV": 2.65, "percent_on_the_guest": 73}}, "0": {"nearest_atoms_Å": {"N": [1.97, 1.97, 1.97, 2.31]}, "guest_off_its_site_Å": 1.27, "largest_move_of_a_host_atom_Å": 0.32, "the_cell's_moment_μB": 2, "moment_on_the_guest_μB": 1.2, "highest_filled_orbital": {"eV": 2.53, "percent_on_the_guest": 68}, "lowest_empty_orbital": {"eV": 4.12, "percent_on_the_guest": 54}}, "-1": {"nearest_atoms_Å": {"N": [1.99, 2.0, 2.02, 2.28], "B": [2.37]}, "guest_off_its_site_Å": 1.39, "largest_move_of_a_host_atom_Å": 0.4, "the_cell's_moment_μB": 1, "moment_on_the_guest_μB": 0.58, "highest_filled_orbital": {"eV": 3.19, "percent_on_the_guest": 53}, "lowest_empty_orbital": {"eV": 4.1, "percent_on_the_guest": 54}}, "-2": {"nearest_atoms_Å": {"N": [2.03, 2.03, 2.04, 2.24], "B": [2.33, 2.35, 2.36]}, "guest_off_its_site_Å": 1.44, "largest_move_of_a_host_atom_Å": 0.42, "the_cell's_moment_μB": 0, "highest_filled_orbital": {"eV": 3.4, "percent_on_the_guest": 53}, "lowest_empty_orbital": {"eV": 4.95, "percent_on_the_guest": 43}}}}, "HSE06": {"moments_and_shares": "Hirshfeld's and Voronoi's, in our DFT code", "nearest_atoms_of_the_replaced_atom_Å": {"N": [1.44, 1.44, 1.44]}, "by_charge": {"+2": {"nearest_atoms_Å": {"N": [1.85, 1.86, 1.86, 2.24]}, "guest_off_its_site_Å": 1.05, "largest_move_of_a_host_atom_Å": 0.19, "the_cell's_moment_μB": 0, "highest_filled_orbital": {"eV": -0.19, "percent_on_the_guest": 0}, "lowest_empty_orbital": {"eV": 2.94, "percent_on_the_guest": 56}}, "+1": {"nearest_atoms_Å": {"N": [1.9, 1.91, 1.92, 2.27]}, "guest_off_its_site_Å": 1.13, "largest_move_of_a_host_atom_Å": 0.21, "the_cell's_moment_μB": 1, "moment_on_the_guest_μB": 0.72, "highest_filled_orbital": {"eV": 1.97, "percent_on_the_guest": 56}, "lowest_empty_orbital": {"eV": 3.65, "percent_on_the_guest": 54}}, "0": {"nearest_atoms_Å": {"N": [1.96, 1.96, 1.96, 2.27]}, "guest_off_its_site_Å": 1.24, "largest_move_of_a_host_atom_Å": 0.24, "the_cell's_moment_μB": 2, "moment_on_the_guest_μB": 1.3, "highest_filled_orbital": {"eV": 2.67, "percent_on_the_guest": 53}, "lowest_empty_orbital": {"eV": 4.98, "percent_on_the_guest": 29}}, "-1": {"nearest_atoms_Å": {"N": [1.98, 1.99, 2.03, 2.25], "B": [2.33]}, "guest_off_its_site_Å": 1.34, "largest_move_of_a_host_atom_Å": 0.32, "the_cell's_moment_μB": 1, "moment_on_the_guest_μB": 0.65, "highest_filled_orbital": {"eV": 3.3, "percent_on_the_guest": 35}, "lowest_empty_orbital": {"eV": 4.96, "percent_on_the_guest": 30}}, "-2": {"nearest_atoms_Å": {"N": [2.03, 2.04, 2.04, 2.23], "B": [2.32, 2.34, 2.34]}, "guest_off_its_site_Å": 1.42, "largest_move_of_a_host_atom_Å": 0.39, "the_cell's_moment_μB": 0, "highest_filled_orbital": {"eV": 3.48, "percent_on_the_guest": 37}, "lowest_empty_orbital": {"eV": 5.78, "percent_on_the_guest": 16}}}}, "DD-RSH-CAM": {"moments_and_shares": "Hirshfeld's and Voronoi's, in our DFT code", "nearest_atoms_of_the_replaced_atom_Å": {"N": [1.44, 1.44, 1.44]}, "by_charge": {"+2": {"nearest_atoms_Å": {"N": [1.84, 1.84, 1.84, 2.22]}, "guest_off_its_site_Å": 1.0, "largest_move_of_a_host_atom_Å": 0.19, "the_cell's_moment_μB": 0, "highest_filled_orbital": {"eV": -0.19, "percent_on_the_guest": 0}, "lowest_empty_orbital": {"eV": 4.21, "percent_on_the_guest": 55}}, "+1": {"nearest_atoms_Å": {"N": [1.9, 1.91, 1.91, 2.26]}, "guest_off_its_site_Å": 1.1, "largest_move_of_a_host_atom_Å": 0.19, "the_cell's_moment_μB": 1, "moment_on_the_guest_μB": 0.75, "highest_filled_orbital": {"eV": 1.81, "percent_on_the_guest": 56}, "lowest_empty_orbital": {"eV": 4.87, "percent_on_the_guest": 52}}, "0": {"nearest_atoms_Å": {"N": [1.97, 1.97, 1.97, 2.29]}, "guest_off_its_site_Å": 1.19, "largest_move_of_a_host_atom_Å": 0.22, "the_cell's_moment_μB": 2, "moment_on_the_guest_μB": 1.38, "highest_filled_orbital": {"eV": 2.63, "percent_on_the_guest": 55}, "lowest_empty_orbital": {"eV": 6.29, "percent_on_the_guest": 24}}, "-1": {"nearest_atoms_Å": {"N": [1.98, 1.99, 2.02, 2.24], "B": [2.31]}, "guest_off_its_site_Å": 1.28, "largest_move_of_a_host_atom_Å": 0.25, "the_cell's_moment_μB": 1, "moment_on_the_guest_μB": 0.75, "highest_filled_orbital": {"eV": 3.51, "percent_on_the_guest": 33}, "lowest_empty_orbital": {"eV": 6.3, "percent_on_the_guest": 27}}, "-2": {"nearest_atoms_Å": {"N": [2.03, 2.03, 2.04, 2.22], "B": [2.33, 2.35, 2.35]}, "guest_off_its_site_Å": 1.39, "largest_move_of_a_host_atom_Å": 0.35, "the_cell's_moment_μB": 0, "highest_filled_orbital": {"eV": 3.73, "percent_on_the_guest": 37}, "lowest_empty_orbital": {"eV": 7.01, "percent_on_the_guest": 15}}}}}, "structure": {"host": {"relaxed_in": "r²SCAN+rVV10", "relaxed_by": "our DFT code", "cell": {"a": 2.501, "c": 6.529}, "sites": [["B", "2c", "1/3", "2/3", 0.25], ["N", "2d", "1/3", "2/3", 0.75]], "starting_structure": "a measured one from the Crystallography Open Database"}, "defect_in_r²SCAN+rVV10": {"supercell_vectors_Å": [[3.751, -6.497, 6.529], [-7.502, 0.0, 6.529], [-5.001, -8.662, 0.0]], "the_16_nearest_atoms_from_the_guest_by_charge_Å": {"+2": [["N", 1.38, -0.8, -0.97], ["N", -1.37, -0.79, -1.0], ["N", 0.0, 1.58, -1.0], ["N", 0.01, 0.0, 2.26], ["B", -1.28, -0.74, 2.36], ["B", 0.01, 1.49, 2.36], ["B", 1.3, -0.74, 2.36], ["B", -1.27, -2.23, -1.13], ["B", 1.29, 2.22, -1.13], ["B", 2.59, 0.0, -1.1], ["B", 1.3, -2.24, -1.1], ["B", -2.58, 0.01, -1.12], ["B", -1.29, 2.23, -1.12], ["N", 0.01, -2.89, -1.1], ["N", -2.5, 1.45, -1.1], ["N", 2.51, 1.44, -1.09]], "+1": [["N", 0.0, 1.58, -1.09], ["N", 1.37, -0.82, -1.09], ["N", -1.37, -0.81, -1.1], ["N", 0.0, -0.02, 2.31], ["B", 1.28, -0.76, 2.29], ["B", -1.28, -0.76, 2.3], ["B", 0.0, 1.46, 2.35], ["B", 2.55, -0.03, -1.21], ["B", 1.27, 2.2, -1.25], ["B", -2.55, -0.02, -1.23], ["B", -1.28, 2.21, -1.23], ["B", -1.28, -2.23, -1.22], ["B", 1.29, -2.24, -1.19], ["N", -2.5, 1.43, -1.2], ["N", 2.5, 1.42, -1.22], ["N", 0.0, -2.91, -1.18]], "0": [["N", 1.37, -0.79, -1.17], ["N", -1.37, -0.78, -1.18], ["N", 0.0, 1.58, -1.18], ["N", 0.0, 0.0, 2.31], ["B", -1.27, -0.73, 2.19], ["B", 1.27, -0.73, 2.19], ["B", 0.0, 1.47, 2.19], ["B", -1.28, -2.18, -1.32], ["B", -1.26, 2.21, -1.29], ["B", 1.29, -2.19, -1.29], ["B", -2.54, -0.01, -1.3], ["B", 2.55, -0.01, -1.29], ["B", 1.25, 2.2, -1.32], ["N", -2.5, 1.45, -1.26], ["N", 0.0, -2.89, -1.29], ["N", 2.5, 1.45, -1.28]], "-1": [["N", -0.07, 1.6, 1.18], ["N", 1.3, -0.8, 1.29], ["N", -1.42, -0.78, 1.2], ["N", -0.06, 0.0, -2.28], ["B", -1.29, -0.72, -1.85], ["B", 1.2, -0.72, -2.1], ["B", -0.05, 1.45, -2.08], ["B", 2.47, -0.03, 1.4], ["B", 1.18, 2.2, 1.39], ["B", 1.22, -2.2, 1.39], ["B", -1.34, -2.17, 1.39], ["B", -1.32, 2.21, 1.35], ["B", -2.59, -0.02, 1.34], ["N", 2.44, 1.44, 1.39], ["N", 2.45, 0.01, -2.04], ["N", 1.19, -2.18, -2.02]], "-2": [["N", -0.01, 1.6, 1.25], ["N", -1.38, -0.79, 1.26], ["N", 1.37, -0.79, 1.3], ["N", 0.0, 0.0, -2.24], ["B", 1.23, -0.71, -1.85], ["B", 0.0, 1.43, -1.87], ["B", -1.24, -0.71, -1.88], ["B", 1.28, -2.18, 1.43], ["B", -2.54, -0.02, 1.41], ["B", 2.53, -0.02, 1.43], ["B", -1.25, 2.21, 1.41], ["B", -1.28, -2.17, 1.44], ["B", 1.24, 2.2, 1.45], ["N", 1.25, -2.19, -1.92], ["N", 2.52, 0.02, -1.92], ["N", -1.25, -2.19, -1.93]]}}}, "notes": {"on all the methods": ["Charges from +2 to −2 were calculated, in a supercell of 96 atoms whose images lie 9.9 Å apart. There, at one mean-value k-point, away from Γ, VASP relaxed 55 defect structures with PBEsol, and then, with r²SCAN+rVV10, the best at each charge that the defect held. A relaxation stops, often at its first step in the second functional, once it is predicted to gain under 4 meV more in the first or 8 meV in the second (16 after its first step), and that gain is counted. One that runs out of steps may have up to 50 meV left. The size correction (after Kumagai and Oba) uses a static permittivity of 3.2 to 6.3 by axis. Of the structures in PBEsol, 36 began from random distortions, at charges of +2, +1, 0, −1 and −2. Where PBEsol left other forms near the best there, the lowest few were relaxed in r²SCAN+rVV10 too. Last, two in PBEsol began from the best structure of a nearby charge. That stage found no clearly lower state that is counted.", "Only the nearest neighbours are listed, so longer bonds may be left out.", "Every value leaves out spin–orbit coupling, which in r²SCAN+rVV10 hardly changes the host's gap.", "The host was relaxed with its symmetry kept. On a coarser k-mesh that both codes took, VASP's gap with the supercell's PAW files differs from our DFT code's in HSE06 by −0.008 eV (−0.1%), and in DD-RSH-CAM by −0.008 eV (−0.1%).", "DD-RSH-CAM's share of exact exchange comes from the electronic permittivity in r²SCAN, and wasn't made self-consistent. Fitted to the screening in the random-phase approximation on r²SCAN's bands, its inverse range is 1.42 Å⁻¹.", "The search can still miss a lower structure. In 91 settled defects of a random sample, twelve further random starting structures at each charge that they held lowered the least energy at some Fermi level by over 0.1 eV in 11, in r²SCAN's first supercell. The median of those falls was 0.4 eV (17% of the gap), and the largest 1.9 eV. Counting unstable charges too, 27 of 424 states fell by over 0.1 eV. This record's values include no such further random structures.", "To scale any error here, 0.1 eV is 1.8% of this crystal's gap in HSE06. The tests and other runs of ours that the methods' notes cite mostly used earlier builds of the programs."], "on r²SCAN+rVV10": ["Aligned by the mean electrostatic potential, HSE06's valence-band top lies 0.55 eV below r²SCAN+rVV10's, and its conduction-band bottom 0.21 eV above r²SCAN+rVV10's, whose gap is 4.76 eV with the supercell's settings. Unless it is said below, a deep level stays put while those edges move, so its depth changes by that edge's shift.", "With r²SCAN+rVV10, VASP also relaxed the states that are stable or nearly so in a larger supercell, of 200 atoms whose images lie 12.5 Å apart, and corrected them likewise. That changed their energies by −0.07 eV at +2, −0.04 eV at +1, −0.03 eV at 0, −0.01 eV at −1 and −0.11 eV at −2. The results include those changes, while the structures and the relaxation that follows a capture are the first cell's. Any other charge takes the change of the nearest one that was repeated. Counting from the valence-band top, the first cell alone gave (+2/+1) at 1.51 eV; (+1/0) at 2.79 eV; (0/−1) at 4.47 eV; (−1/−2) at 5.27 eV.", "At a charge of +2, it has 4 N at 1.87 to 2.26 Å, where B had 3 N at 1.44 Å, and lies 1.1 Å off the site. At a charge of +1, with one unpaired electron and 84% of the atoms' spin on one Nb, it has 4 N at 1.92 to 2.31 Å, where B had 3 N at 1.44 Å, and lies 1.2 Å off the site. At a charge of 0, with two unpaired electrons and 79% of the atoms' spin on one Nb, it has 4 N at 1.97 to 2.31 Å, where B had 3 N at 1.44 Å, and lies 1.3 Å off the site. At a charge of −1, with one unpaired electron and 67% of the atoms' spin on one Nb, it has 4 N at 1.99 to 2.28 Å and 1 B at 2.37 Å, where B had 3 N at 1.44 Å, and lies 1.4 Å off the site. At a charge of −2, it has 4 N at 2.03 to 2.24 Å and 3 B at 2.33 to 2.36 Å, where B had 3 N at 1.44 Å, and lies 1.4 Å off the site.", "At a charge of 0 the defect can capture a hole from the valence-band top, which frees 2.80 eV. The atoms then move, by 1.1 amu^½ Å in mass-weighted distance, and give 0.41 eV to phonons, so the emission peaks at 2.39 eV. Of that relaxation, 0.12 eV is the correction for the cell's size, mostly for the ions' polarisation beyond it. The motion and its forces are only those within the cell. By the forces that set off that motion, the phonons' mean energy is 120 meV, and so the Huang–Rhys factor is 3.4. That makes the band 0.52 eV wide at half its height in the cold, and 0.53 eV at 300 K. The two states' parabolas cross 3.5 eV up, which is the classical barrier to capture without light. Any error in HSE06's gap passes into these energies. Stiff modes rule the phonons' mean energy, so the Huang–Rhys factor is a lower bound. This isn't the light of a transition within Nb's own d or f shells, which wasn't calculated. In our tests of an earlier version of this method in GaN, emission peaks were 0.15 to 0.9 eV too low, or 4 to 26% of its gap.", "Each layer's mean position in its plane was held, since in a supercell one defect can make whole layers slide, as it couldn't in a large crystal. Where Nb has a partly filled d or f shell, its levels are less sure, since r²SCAN misplaces such a shell.", "N₂ is taken as no richer than at 1000 K and 1 bar, and all else is at 0 K.", "The supercell's shape and volume were held, and the strain around this Nb reaches its images, so the formation energies may be too high or too low.", "The size correction reaches 2.0 eV in the first supercell, so the energy at a charge of +2 is less sure. HSE06 often makes so wide a gap too narrow, by a few tenths of an eV or, in the widest, by over 2 eV, so levels may lie further from one edge or both than is given, and one just inside the true gap may be missed. The edges' error also passes into the formation energies of charged states, and of those with a shallow or localised carrier.", "The chemical potentials rest on energies at 0 K in r²SCAN+rVV10, by our DFT code, of the elements, the host and any competing phases, each relaxed within its symmetry and searched for lower magnetic states in small cells. Those phases were picked from lists of known and predicted crystals by earlier calculations and learned potentials' estimates, so one may have been missed. Unmeasured cells that seem to be only the host with a little of the guest weren't counted.", "The formation energy depends only on the difference between the two chemical potentials, and other pairs may give the same."], "on HSE06": ["Our DFT code then relaxed the perfect cell and six of the defect's structures in HSE06, on the same lattice but without dispersion forces. The perfect cell's atoms hardly moved. The valence-band top is the perfect cell's highest level, moved by HSE06's step from its k-point to the true top, and the gap of 5.5 eV is HSE06's by our DFT code.", "At each structure's end our DFT code searched for a lower electronic state, with the net spin free. The atoms were held in that search, so it can miss a state that is lower only once they have moved. For the states that count it found none more than 0.03 eV lower.", "With r²SCAN+rVV10, VASP also relaxed the states that are stable or nearly so in a larger supercell, of 200 atoms whose images lie 12.5 Å apart, and corrected them likewise. That changed their energies by −0.07 eV at +2, −0.04 eV at +1, −0.03 eV at 0, −0.01 eV at −1 and −0.11 eV at −2. HSE06 wasn't run in that cell, and its energies at those charges are given the same changes. Any other charge takes the change of the nearest one that was repeated.", "As the Fermi level rises through the gap, the defect's charge goes from +2 to +1, then 0, then −1, then −2. (+2/+1) lies 1.42 eV above the valence-band top and 4.09 eV below the conduction-band bottom. (+1/0) lies 2.80 eV above the valence-band top and 2.72 eV below the conduction-band bottom. (0/−1) lies 4.47 eV above the valence-band top and 1.05 eV below the conduction-band bottom. (−1/−2) lies 5.12 eV above the valence-band top and 0.39 eV below the conduction-band bottom.", "Counting from the valence-band top, the study from r²SCAN+rVV10's energies, in the same gap, has (+2/+1) at 1.54 eV; (+1/0) at 2.80 eV; (0/−1) at 4.48 eV; (−1/−2) at 5.18 eV.", "At a charge of +2, it has 4 N at 1.85 to 2.24 Å, where B had 3 N at 1.44 Å, and lies 1.0 Å off the site. At a charge of +1, with one unpaired electron and 72% of the atoms' spin on one Nb, it has 4 N at 1.90 to 2.27 Å, where B had 3 N at 1.44 Å, and lies 1.1 Å off the site. At a charge of 0, with two unpaired electrons and 65% of the atoms' spin on one Nb, it has 4 N at 1.96 to 2.27 Å, where B had 3 N at 1.44 Å, and lies 1.2 Å off the site. At a charge of −1, with one unpaired electron and 59% of the atoms' spin on one Nb, it has 4 N at 1.98 to 2.25 Å and 1 B at 2.33 Å, where B had 3 N at 1.44 Å, and lies 1.3 Å off the site. At a charge of −2, it has 4 N at 2.03 to 2.23 Å and 3 B at 2.32 to 2.34 Å, where B had 3 N at 1.44 Å, and lies 1.4 Å off the site.", "The defect's own relaxation in HSE06 gained 0.03 eV at +2, 0.04 eV at +1, 0.03 eV at 0, 0.05 eV at −1 and 0.02 eV at −2.", "At a charge of 0 the defect can capture a hole from the valence-band top, which frees 2.80 eV. The atoms then move, by 1.2 amu^½ Å in mass-weighted distance, and give 0.43 eV to phonons, so the emission peaks at 2.37 eV. Of that relaxation, 0.12 eV is the correction for the cell's size, mostly for the ions' polarisation beyond it. The motion and its forces are only those within the cell. By the forces that set off that motion, the phonons' mean energy is 123 meV, and so the Huang–Rhys factor is 3.5. That makes the band 0.54 eV wide at half its height in the cold, and 0.54 eV at 300 K. The two states' parabolas cross 3.3 eV up, which is the classical barrier to capture without light. Any error in HSE06's gap passes into these energies. Stiff modes rule the phonons' mean energy, so the Huang–Rhys factor is a lower bound. This isn't the light of a transition within Nb's own d or f shells, which wasn't calculated. This hybrid's light, as it's calculated here, wasn't checked against measurement.", "Each layer's mean position in its plane was held, since in a supercell one defect can make whole layers slide, as it couldn't in a large crystal. Where Nb has a partly filled d or f shell, its levels are less sure, since its starting structures and spins come from semilocal functionals, and a hybrid too can misplace such a shell.", "HSE06 often makes so wide a gap too narrow, by a few tenths of an eV or, in the widest, by over 2 eV, so levels may lie further from one edge or both than is given, and one just inside the true gap may be missed."], "on DD-RSH-CAM": ["Our DFT code then relaxed the perfect cell and six of the defect's structures in DD-RSH-CAM, on the same lattice but without dispersion forces. The perfect cell's atoms hardly moved. The valence-band top is the perfect cell's highest level, moved by DD-RSH-CAM's step from its k-point to the true top, and the gap of 6.7 eV is DD-RSH-CAM's by our DFT code. DD-RSH-CAM's share of exact exchange falls from 100% at short range to 26% at long range, which is the inverse of the crystal's electronic permittivity, and is half way between at 0.3 Å.", "At each structure's end our DFT code searched for a lower electronic state, with the net spin free. The atoms were held in that search, so it can miss a state that is lower only once they have moved. For the states that count it found none more than 0.03 eV lower.", "With r²SCAN+rVV10, VASP also relaxed the states that are stable or nearly so in a larger supercell, of 200 atoms whose images lie 12.5 Å apart, and corrected them likewise. That changed their energies by −0.07 eV at +2, −0.04 eV at +1, −0.03 eV at 0, −0.01 eV at −1 and −0.11 eV at −2. DD-RSH-CAM wasn't run in that cell, and its energies at those charges are given the same changes. Any other charge takes the change of the nearest one that was repeated.", "As the Fermi level rises through the gap, the defect's charge goes from +2 to +1, then 0, then −1, then −2. (+2/+1) lies 1.98 eV above the valence-band top and 4.75 eV below the conduction-band bottom. (+1/0) lies 3.43 eV above the valence-band top and 3.30 eV below the conduction-band bottom. (0/−1) lies 5.33 eV above the valence-band top and 1.40 eV below the conduction-band bottom. (−1/−2) lies 5.94 eV above the valence-band top and 0.79 eV below the conduction-band bottom.", "Counting from the valence-band top, the study from r²SCAN+rVV10's energies, in HSE06's gap of 5.5 eV, has (+2/+1) at 1.54 eV; (+1/0) at 2.80 eV; (0/−1) at 4.48 eV; (−1/−2) at 5.18 eV. That puts (+2/+1) 3.98 eV, (+1/0) 2.71 eV, (0/−1) 1.03 eV and (−1/−2) 0.33 eV below HSE06's conduction-band bottom.", "At a charge of +2, it has 4 N at 1.84 to 2.22 Å, where B had 3 N at 1.44 Å, and lies 1.0 Å off the site. At a charge of +1, with one unpaired electron and 75% of the atoms' spin on one Nb, it has 4 N at 1.90 to 2.26 Å, where B had 3 N at 1.44 Å, and lies 1.1 Å off the site. At a charge of 0, with two unpaired electrons and 69% of the atoms' spin on one Nb, it has 4 N at 1.97 to 2.29 Å, where B had 3 N at 1.44 Å, and lies 1.2 Å off the site. At a charge of −1, with one unpaired electron and 63% of the atoms' spin on one Nb, it has 4 N at 1.98 to 2.24 Å and 1 B at 2.31 Å, where B had 3 N at 1.44 Å, and lies 1.3 Å off the site. At a charge of −2, it has 4 N at 2.03 to 2.22 Å and 3 B at 2.34 Å, where B had 3 N at 1.44 Å, and lies 1.4 Å off the site.", "The defect's own relaxation in DD-RSH-CAM gained 0.09 eV at +2, 0.09 eV at +1, 0.07 eV at 0, 0.10 eV at −1 and 0.05 eV at −2.", "At a charge of 0 the defect can capture a hole from the valence-band top, which frees 3.43 eV. The atoms then move, by 1.1 amu^½ Å in mass-weighted distance, and give 0.50 eV to phonons, so the emission peaks at 2.93 eV. Of that relaxation, 0.13 eV is the correction for the cell's size, mostly for the ions' polarisation beyond it. The motion and its forces are only those within the cell. By the forces that set off that motion, the phonons' mean energy is 122 meV, and so the Huang–Rhys factor is 4.1. That makes the band 0.58 eV wide at half its height in the cold, and 0.59 eV at 300 K. The two states' parabolas cross 4.3 eV up, which is the classical barrier to capture without light. Any error in DD-RSH-CAM's gap passes into these energies. Stiff modes rule the phonons' mean energy, so the Huang–Rhys factor is a lower bound. This isn't the light of a transition within Nb's own d or f shells, which wasn't calculated. This hybrid's light, as it's calculated here, wasn't checked against measurement.", "Each layer's mean position in its plane was held, since in a supercell one defect can make whole layers slide, as it couldn't in a large crystal. Where Nb has a partly filled d or f shell, its levels are less sure, since its starting structures and spins come from semilocal functionals, and a hybrid too can misplace such a shell."]}, "run_times": ["HSE06 single point, with a search for lower states, in our DFT code (96 atoms): 127 s on 8 vCPUs (AMD EPYC).", "HSE06 relaxation, with a search for lower states, in our DFT code (96 atoms): 59 s on 8 vCPUs (AMD EPYC).", "HSE06 band edges of the host in our DFT code (4 atoms): 4 s on 16 vCPUs (AMD EPYC).", "HSE06 relaxation, with a search for lower states, in our DFT code, 6 runs (96 atoms): 14 to 33 s each on one H200.", "DD-RSH-CAM single point, with a search for lower states, in our DFT code (96 atoms): 214 s on 8 vCPUs (AMD EPYC).", "DD-RSH-CAM relaxation, with a search for lower states, in our DFT code (96 atoms): 92 s on 8 vCPUs (AMD EPYC).", "DD-RSH-CAM band edges of the host in our DFT code (4 atoms): 5 s on 16 vCPUs (AMD EPYC).", "DD-RSH-CAM relaxation, with a search for lower states, in our DFT code, 6 runs (96 atoms): 23 to 97 s each on one H200.", "HSE06 single point, with a search for lower states, in our DFT code (96 atoms): 23 s on one H200.", "DD-RSH-CAM single point, with a search for lower states, in our DFT code (96 atoms): 44 s on one H200.", "HSE06 single point of a reference in our DFT code, 2 runs (1 to 12 atoms): 19 to 21 s each on 8 vCPUs (AMD EPYC).", "r²SCAN+rVV10 single point, with a search for lower states, in our DFT code, 6 runs (96 atoms): 38 to 151 s each on 8 vCPUs (AMD EPYC).", "r²SCAN+rVV10 single point of a reference in our DFT code, 2 runs (1 to 12 atoms): 7 s each on 8 vCPUs (AMD EPYC).", "G₀W₀ of the host in our DFT code (4 atoms): 4 s on 32 vCPUs (AMD EPYC).", "G₀W₀ of a doped supercell in our DFT code, 2 runs (96 atoms): 61 to 62 s each on 16 vCPUs (AMD EPYC)."]}